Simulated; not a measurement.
{"formula": "TlBr", "space_group": "Pm-3m", "property": "the optical frequencies, with the atoms that move in each", "method": {"name": "lattice dynamics at Γ, starting from the crystal as relaxed in r²SCAN0", "program": "our DFT code", "run_in": "r²SCAN0", "as_run": ["Our DFT code calculated the vibrations at Γ by perturbation theory in r²SCAN0, for the relaxed crystal."], "in_general": "The harmonic frequencies at the zone centre of the primitive cell are calculated in the ground state's own method and magnetic order, for a metal or an insulator. They leave out the longitudinal shift, anharmonicity and the rest of the zone, so they can't show that a crystal is stable. Against 15 or more crystals' measurements, r²SCAN's and HSE06's highest frequency was typically 2 or 3% off, more if soft. Our DFT code gives the force constants, or VASP the forces on displaced atoms, from which our own scripts take them. The scripts impose the crystal's symmetry and the acoustic sum rule, and find the modes."}, "notes": ["Our DFT code calculated the vibrations at Γ by perturbation theory in r²SCAN0, for the relaxed crystal."], "structure": {"cell": {"a": 3.998}, "sites": [["Tl", "1a", 0, 0, 0], ["Br", "1b", 0.5, 0.5, 0.5]], "relaxed_in": "r²SCAN0", "starting_structure": "a measured one from the Crystallography Open Database"}, "values": {"lowest_optical_vibration_at_Γ_in_cm⁻¹": 32, "highest_vibration_at_Γ_without_the_longitudinal_shift_in_cm⁻¹": 32}, "notes_on_the_results": {"notes": ["Optical vibrations at Γ in cm⁻¹: 32 (×3). Its kinetic energy is 72% Br and 28% Tl. In a polar crystal these are the transverse frequencies.", "Each element's frequency in cm⁻¹, if one of its atoms moved in every primitive cell, all in step, with the other atoms held, as a root mean square over sites and directions: Tl 17 and Br 27. That leaves out the forces between an atom and its own copies, the nearest 4.0 Å away, so an atom that moved alone could be far faster. The root mean square of all the frequencies at Γ, with the three acoustic ones as zero, is 23 cm⁻¹."]}, "run_times": {"this_calculation": ["Our DFT code, r²SCAN0 DFPT Γ-point phonons with their ground state (2 atoms, 256 k-points): 33 s on 16 vCPUs (Intel Xeon)."]}}